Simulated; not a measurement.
{"material": "amorphous SiO₂/largely crystalline HfO₂ with an oxide layer of 50% Ce and 50% Y", "family": "dipole layers between amorphous silica and largely crystalline hafnia", "design": {"dopant": "Y", "codopant": "Ce", "share": 50}, "added_cations_1e14_per_cm2": {"Ce": 3.63, "Y": 3.63}, "method": "Learned potentials made this structure. NEP89 quenched the two films, and PET-MAD relaxed them, and then, with every mass set to 25 u, melted the middle of the stack at 5000 K, held it at 3200 K for 4.5 ps, cooled it to 1400 K in 9 ps and then to 100 K, and relaxed it. r²SCAN at 500 eV (PAW, Γ point, dipole correction) then relaxed it for up to 12 steps, towards 0.12 eV/Å. Atoms tagged 0 stayed where the potentials put them, and those tagged 2 moved as one body. The undoped stacks' and crystalline oxides' values were calculated beforehand in the DFT code, with the same PAW files. A threshold shift is the vacuum step of a blank, which is the same stack with a layer of HfO₂, less this stack's.", "check_against_measurements": "This method missed its check: for six elements, differences between mean shifts were 0.32 V off, where 0.25 was allowed and predicting no change gives 0.44. That supports a large change's direction, and not its size. The other quantities are unchecked. No measured shift was compared for Ce. Measured with Y alone, in other stacks: −0.14 V for 0.1 nm of its oxide, and −0.22 V for 0.7 nm (Zheng et al., IEEE Transactions on Electron Devices, 2022).", "limits": "There is no silicon channel, gate metal or fixed charge, and the layer was put at the interface by hand. The potentials have no explicit long-range electrostatics. PET-MAD's energies favour large dipoles more than r²SCAN's do, so it probably exaggerates differences between layers. The slab's free faces can set its gap. The melt's height is fixed by an assumed volume for each oxide, which the added thickness mostly repeats.", "note": "This is one small glass. Its step scatters from glass to glass by 0.6 to 1.2 V, depending on the layer, so only the mean of many is a prediction. A state's shares are as the DFT code divides it among the atoms, and another division would give other shares.", "zero_of_the_shifts": "The blank only adds HfO₂ to HfO₂, which should shift nothing, yet its vacuum step lies 0.26 ± 0.05 V from that of the stack with no layer, for an unknown cause. So the zero of these shifts is unsure by about that much, and those from the blank were mostly more negative than the measured ones.", "threshold_shift_of_all_cells_V": {"mean": -0.413, "standard_error": 0.062, "cells": 125, "mean_from_the_stack_with_no_layer": -0.145}, "r2SCAN": {"vacuum_step_hafnia_less_silica_eV": -1.816, "slab_gap_eV": 1.133, "highest_filled_state_shares": {"O": 0.94, "Si": 0.03, "Hf": 0.0, "Y": 0.0, "Ce": 0.02}, "lowest_empty_state_shares": {"O": 0.04, "Si": 0.0, "Hf": 0.0, "Y": 0.0, "Ce": 0.96}, "threshold_shift_V": -0.09, "largest_force_left_eV_per_angstrom": 0.116, "dopants": {"Ce": {"effective_coordination_number": 5.11, "oxygen_bond_angstrom": 2.249, "share_of_its_oxygens_on_Si": 0.65, "share_of_its_oxygens_on_Hf": 0.35}, "Y": {"effective_coordination_number": 5.72, "oxygen_bond_angstrom": 2.291, "share_of_its_oxygens_on_Si": 0.53, "share_of_its_oxygens_on_Hf": 0.42}}, "Si_O_Si_bridges": 40, "oxygens_on_one_Si": 16, "O_O_bonds": 0}, "structure_from_the_learned_potentials": {"cell_angstrom": [10.5, 10.5, 29.0], "elements": "O O O O O Si O Si O O O O Si O Si O Si O Si O O O O Si O Si Si Si O Si O O O Si O Si Si O Si Si O O Si O O Si O Si O O O O O O O Si Si O O O O Si O O O O O O Si O O Si O Hf O O O O Hf Hf O O Hf O O Hf O O Hf O Hf O O O O O Hf O Hf O O O O O O O Hf O O O Hf Hf Hf O O Hf O Hf Hf O O O Hf Hf Hf O O O O O O Hf Hf Hf O O Hf O O O O O O Hf Y O O Y O O Ce O Ce O O O O O O Ce O O Ce O Y Y", "tags": "0001011101010110011000000001011011100000001011011100110001011111101111011222212112112211212122221211222212212112211212122211112221121112111112121111111111111111111111", "positions_angstrom": [[1.98, 3.914, 7.84], [7.871, 2.614, 7.957], [5.545, 5.747, 6.462], [5.951, 8.87, 10.397], [4.013, 0.08, 5.881], [10.316, 0.691, 11.242], [4.213, 7.303, 9.105], [0.665, 5.141, 11.665], [9.98, 6.447, 5.08], [1.756, 7.418, 16.447], [4.756, 4.007, 8.229], [8.84, 10.346, 14.25], [0.583, 4.335, 8.569], [5.543, 2.187, 16.471], [3.801, 9.543, 13.69], [0.914, 9.46, 8.819], [7.845, 2.907, 6.342], [10.404, 1.623, 12.575], [2.105, 10.396, 9.43], [8.814, 4.104, 5.821], [8.344, 1.584, 5.507], [6.611, 7.559, 8.139], [1.002, 4.284, 5.426], [5.262, 9.753, 6.498], [1.362, 9.98, 6.305], [8.335, 0.04, 6.029], [10.143, 5.045, 5.92], [8.508, 4.382, 13.388], [5.351, 8.254, 5.874], [5.93, 8.671, 11.996], [8.585, 3.11, 14.386], [2.798, 0.661, 8.133], [9.765, 4.811, 12.474], [8.855, 9.277, 13.046], [1.264, 0.808, 10.5], [9.176, 7.733, 5.718], [5.084, 4.227, 6.66], [10.095, 8.07, 7.015], [2.203, 3.553, 6.251], [0.196, 9.522, 7.37], [6.27, 3.27, 6.092], [4.989, 9.603, 8.084], [6.817, 4.088, 10.94], [9.394, 0.018, 7.284], [9.148, 1.112, 10.148], [4.827, 4.518, 9.772], [2.123, 1.965, 5.946], [2.473, 4.321, 13.769], [7.14, 4.396, 12.51], [6.26, 5.361, 10.072], [6.756, 10.362, 6.369], [8.835, 9.25, 5.1], [3.506, 5.472, 18.177], [7.48, 8.822, 12.384], [10.26, 2.956, 8.742], [2.582, 0.539, 6.534], [6.294, 7.138, 6.591], [3.064, 9.408, 10.238], [7.734, 7.048, 5.91], [2.552, 8.874, 12.882], [8.184, 3.464, 10.37], [8.171, 7.066, 14.893], [5.353, 7.822, 20.246], [3.976, 8.389, 14.881], [9.902, 9.701, 11.866], [10.331, 5.324, 7.522], [5.434, 3.239, 10.697], [0.636, 4.996, 10.047], [8.83, 2.46, 9.275], [8.224, 5.465, 14.592], [3.7, 4.014, 5.843], [5.443, 8.334, 8.974], [7.072, 7.804, 18.307], [1.892, 7.548, 22.393], [5.389, 0.865, 23.92], [0.141, 1.178, 22.094], [5.388, 3.672, 23.858], [0.116, 5.504, 18.21], [8.892, 2.298, 22.388], [5.494, 1.354, 18.492], [1.961, 10.35, 19.943], [1.889, 0.865, 23.915], [3.587, 4.061, 19.741], [7.308, 2.706, 18.237], [5.393, 8.925, 23.866], [5.392, 7.549, 22.397], [1.878, 5.129, 20.011], [7.195, 0.148, 18.205], [3.642, 10.213, 23.492], [1.884, 7.828, 20.064], [0.143, 10.215, 23.49], [1.068, 6.68, 11.969], [3.641, 1.179, 22.1], [8.892, 6.112, 23.918], [5.387, 6.111, 23.92], [7.145, 8.957, 21.915], [1.853, 1.404, 18.598], [0.141, 6.431, 22.098], [8.938, 1.364, 18.62], [5.414, 10.374, 19.986], [1.89, 6.111, 23.913], [3.641, 6.432, 22.098], [1.888, 3.672, 23.853], [7.141, 6.433, 22.105], [6.71, 7.594, 14.71], [3.635, 3.701, 21.903], [0.139, 4.961, 23.482], [9.325, 7.859, 13.902], [0.141, 8.952, 21.912], [8.892, 5.154, 20.062], [0.164, 4.089, 19.81], [3.637, 4.962, 23.484], [5.39, 2.297, 22.391], [8.846, 2.598, 20.28], [7.383, 5.24, 18.045], [7.143, 10.215, 23.496], [5.44, 5.106, 19.753], [1.89, 2.297, 22.384], [7.11, 9.192, 19.784], [1.894, 8.923, 23.862], [8.89, 3.673, 23.857], [0.136, 3.703, 21.9], [1.848, 6.634, 18.312], [5.393, 6.451, 18.209], [0.156, 9.257, 19.846], [8.895, 10.354, 20.048], [7.139, 3.706, 21.905], [7.141, 1.182, 22.106], [8.893, 8.924, 23.87], [3.537, 2.696, 18.22], [5.519, 5.502, 16.346], [7.139, 4.962, 23.489], [7.207, 4.011, 19.811], [3.752, 9.189, 19.768], [8.867, 7.812, 20.258], [8.896, 0.866, 23.917], [8.879, 6.621, 18.54], [0.149, 2.643, 18.414], [2.595, 5.904, 14.131], [3.757, 0.159, 18.092], [0.134, 0.087, 18.234], [3.65, 8.955, 21.91], [10.374, 8.095, 18.234], [8.892, 7.551, 22.398], [4.857, 6.4, 14.427], [9.212, 1.262, 16.474], [3.831, 8.012, 18.092], [7.05, 3.851, 16.312], [1.6, 3.367, 14.784], [0.75, 9.616, 15.324], [10.344, 1.693, 14.69], [4.011, 3.847, 14.074], [3.545, 2.334, 15.722], [5.072, 7.308, 12.313], [5.444, 2.576, 20.15], [5.098, 9.84, 12.773], [3.479, 0.33, 14.628], [8.854, 7.232, 16.353], [1.938, 2.615, 20.272], [9.537, 9.447, 16.436], [1.776, 4.152, 12.314], [3.556, 5.222, 10.448], [3.095, 7.353, 10.884], [1.882, 1.266, 16.531], [1.254, 7.616, 14.132], [2.804, 9.413, 16.448]]}, "structure_after_r2SCAN": {"cell_angstrom": [10.5, 10.5, 29.0], "elements": "O O O O O Si O Si O O O O Si O Si O Si O Si O O O O Si O Si Si Si O Si O O O Si O Si Si O Si Si O O Si O O Si O Si O O O O O O O Si Si O O O O Si O O O O O O Si O O Si O Hf O O O O Hf Hf O O Hf O O Hf O O Hf O Hf O O O O O Hf O Hf O O O O O O O Hf O O O Hf Hf Hf O O Hf O Hf Hf O O O Hf Hf Hf O O O O O O Hf Hf Hf O O Hf O O O O O O Hf Y O O Y O O Ce O Ce O O O O O O Ce O O Ce O Y Y", "tags": "0001011101010110011000000001011011100000001011011100110001011111101111011222212112112211212122221211222212212112211212122211112221121112111112121111111111111111111111", "positions_angstrom": [[1.98, 3.914, 7.84], [7.871, 2.614, 7.957], [5.545, 5.747, 6.462], [6.013, 8.924, 10.337], [4.013, 0.08, 5.881], [10.382, 0.761, 11.178], [4.24, 7.311, 9.106], [0.742, 5.217, 11.616], [9.98, 6.447, 5.08], [1.99, 7.559, 16.302], [4.756, 4.007, 8.229], [8.943, 10.402, 14.195], [0.583, 4.335, 8.569], [5.778, 2.312, 16.302], [3.966, 9.653, 13.622], [0.914, 9.46, 8.819], [7.845, 2.907, 6.342], [10.45, 1.751, 12.472], [2.12, 10.391, 9.414], [8.814, 4.104, 5.821], [8.344, 1.584, 5.507], [6.611, 7.559, 8.139], [1.002, 4.284, 5.426], [5.262, 9.753, 6.498], [1.362, 9.98, 6.305], [8.335, 0.04, 6.029], [10.143, 5.045, 5.92], [8.612, 4.431, 13.309], [5.351, 8.254, 5.874], [6.058, 8.76, 11.925], [8.766, 3.193, 14.334], [2.798, 0.661, 8.133], [9.835, 4.865, 12.377], [8.978, 9.348, 12.97], [1.325, 0.871, 10.451], [9.176, 7.733, 5.718], [5.084, 4.227, 6.66], [10.095, 8.07, 7.015], [2.203, 3.553, 6.251], [0.196, 9.522, 7.37], [6.27, 3.27, 6.092], [4.989, 9.603, 8.084], [6.845, 4.085, 10.938], [9.394, 0.018, 7.284], [9.172, 1.096, 10.115], [4.857, 4.51, 9.771], [2.123, 1.965, 5.946], [2.63, 4.46, 13.674], [7.204, 4.423, 12.5], [6.294, 5.352, 10.057], [6.756, 10.362, 6.369], [8.835, 9.25, 5.1], [3.774, 5.658, 18.029], [7.614, 8.944, 12.267], [10.26, 2.956, 8.742], [2.582, 0.539, 6.534], [6.294, 7.138, 6.591], [3.073, 9.411, 10.233], [7.734, 7.048, 5.91], [2.697, 8.93, 12.898], [8.201, 3.434, 10.384], [8.352, 7.15, 14.782], [5.617, 8.048, 20.068], [4.25, 8.583, 14.856], [10.069, 9.778, 11.847], [10.331, 5.324, 7.522], [5.458, 3.243, 10.713], [0.678, 5.037, 10.015], [8.832, 2.454, 9.262], [8.35, 5.548, 14.497], [3.7, 4.014, 5.843], [5.461, 8.346, 8.956], [7.341, 8.017, 18.123], [2.146, 7.795, 22.226], [5.643, 1.112, 23.754], [0.395, 1.425, 21.928], [5.642, 3.919, 23.692], [0.375, 5.723, 18.074], [9.146, 2.545, 22.221], [5.741, 1.545, 18.33], [2.215, 10.567, 19.777], [2.143, 1.112, 23.749], [3.847, 4.254, 19.577], [7.536, 2.886, 18.09], [5.647, 9.172, 23.7], [5.646, 7.796, 22.231], [2.142, 5.348, 19.854], [7.479, 0.321, 18.028], [3.896, 10.46, 23.326], [2.112, 8.052, 19.901], [0.397, 10.462, 23.324], [1.133, 6.752, 11.935], [3.895, 1.426, 21.934], [9.146, 6.36, 23.751], [5.641, 6.358, 23.754], [7.399, 9.204, 21.749], [2.089, 1.61, 18.445], [0.395, 6.678, 21.932], [9.196, 1.582, 18.494], [5.679, 10.593, 19.811], [2.144, 6.358, 23.747], [3.895, 6.679, 21.931], [2.142, 3.919, 23.687], [7.395, 6.68, 21.939], [6.907, 7.735, 14.667], [3.889, 3.948, 21.737], [0.393, 5.208, 23.316], [9.46, 7.91, 13.739], [0.395, 9.199, 21.746], [9.139, 5.375, 19.916], [0.416, 4.311, 19.65], [3.891, 5.209, 23.318], [5.644, 2.544, 22.225], [9.104, 2.832, 20.115], [7.624, 5.439, 17.895], [7.397, 10.462, 23.33], [5.693, 5.329, 19.612], [2.144, 2.544, 22.218], [7.369, 9.394, 19.622], [2.148, 9.17, 23.695], [9.144, 3.92, 23.69], [0.39, 3.95, 21.733], [2.132, 6.818, 18.186], [5.65, 6.65, 18.074], [0.399, 9.468, 19.679], [9.141, 10.584, 19.905], [7.393, 3.953, 21.739], [7.395, 1.43, 21.94], [9.147, 9.171, 23.703], [3.781, 2.888, 18.035], [5.731, 5.625, 16.231], [7.393, 5.21, 23.323], [7.455, 4.226, 19.654], [4.005, 9.412, 19.606], [9.12, 8.038, 20.094], [9.15, 1.113, 23.751], [9.132, 6.804, 18.395], [0.393, 2.863, 18.249], [2.766, 6.048, 13.998], [3.998, 0.357, 17.926], [0.365, 0.31, 18.096], [3.904, 9.202, 21.744], [10.559, 8.339, 18.04], [9.146, 7.798, 22.232], [5.017, 6.555, 14.371], [9.432, 1.425, 16.33], [4.044, 8.198, 17.956], [7.252, 4.001, 16.169], [1.784, 3.519, 14.728], [0.816, 9.761, 15.269], [10.585, 1.805, 14.574], [4.173, 3.981, 13.946], [3.771, 2.468, 15.575], [5.239, 7.392, 12.289], [5.675, 2.8, 19.975], [5.233, 9.951, 12.67], [3.588, 0.48, 14.482], [9.129, 7.333, 16.191], [2.19, 2.842, 20.1], [9.559, 9.631, 16.353], [1.859, 4.234, 12.269], [3.603, 5.231, 10.458], [3.193, 7.367, 10.906], [2.079, 1.422, 16.381], [1.342, 7.717, 14.091], [2.953, 9.587, 16.339]]}, "run_times": ["melt and quench of 2 cells with the learned potential PET-MAD, 64 runs (166 atoms): 2,122 to 6,489 s each on 4 vCPUs (AMD EPYC, Intel Xeon).", "r²SCAN relaxation, 128 runs (166 atoms): 437 to 18,633 s each on 16 vCPUs (AMD EPYC, Intel Xeon).", "HSE06 single point, 4 runs (166 atoms): 492 to 839 s each on 16 vCPUs (AMD EPYC)."]}